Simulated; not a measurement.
{"formula": "K3Os(SO2)(CN)4·H2O", "space_group": "P-1", "property": "surface energy and band edges", "of": {"face": "(0 0 1)", "termination": "H (out of NH), with H at 0.35 Å, O at 0.72 Å, 2 K at 2.77 Å, 2 N at 3.54 Å, O at 3.62 Å, 2 C at 4.36 Å, N (out of NH) at 4.54 Å and S at 5.01 Å beneath it as cut"}, "method": {"name": "r²SCAN+rVV10 on a slab, with HSE06 for the band edges that are marked so", "program": "dft", "known_error": "In our tests on ten faces, ionisation energies were on average 0.4 eV off in HSE06 and 0.8 in r²SCAN, and up to 1.1 and 1.7 too low (MgO), and seven faces' affinities 0.3 and 0.4 eV off on average, and up to 0.9 and 1.2; the surface energy is untested."}, "notes": ["The cut isn't flat, but goes round some atoms.", "The slab is bare and stoichiometric. A learned potential (PET-OMat) chose its cut and starting positions, from which r²SCAN+rVV10 relaxed it, with its middle held. A reconstruction may have been missed.", "The values leave out spin–orbit coupling.", "The remaining notes are on the crystal's structure and ground state.", "The gap in r²SCAN+rVV10 is typically 20 to 30% too narrow, by our tests."], "caution": "Some of these results are doubtful; see the notes after them.", "structure": {"cell": {"a": 7.863, "b": 8.732, "c": 8.913, "alpha": 84.56, "beta": 64.25, "gamma": 82.69}, "sites": [["K", "2i", -0.0001, 0.2478, 0.0831], ["K", "2i", 0.2213, 0.3813, 0.5702], ["K", "2i", 0.239, 0.8551, 0.4392], ["Os", "2i", 0.4932, 0.3411, 0.0587], ["C", "2i", 0.2888, 0.2208, 0.2342], ["C", "2i", 0.3195, 0.8476, 0.0013], ["C", "2i", 0.4159, 0.6301, 0.7637], ["C", "2i", 0.4146, 0.2834, 0.885], ["O", "2i", 0.081, 0.5349, 0.1237], ["O", "2i", 0.1706, 0.0439, 0.6894], ["O", "2i", 0.1898, 0.5912, 0.3275], ["N", "2i", 0.1576, 0.1656, 0.3378], ["N", "2i", 0.1956, 0.9459, 0.0443], ["N", "2i", 0.3602, 0.6337, 0.6611], ["N", "2i", 0.3749, 0.237, 0.7868], ["H", "2i", 0.0424, 0.0517, 0.7794], ["H", "2i", 0.2488, 0.0811, 0.7355], ["S", "2i", 0.2511, 0.5435, 0.1542]], "relaxed_in": "r²SCAN+rVV10", "starting_structure": "a measured one from the Crystallography Open Database", "slab": {"atoms": 108, "thickness_A": 24.1, "surface_cell": {"a": 7.86, "b": 8.73, "gamma": 82.7}}}, "values": {"surface_energy_J_per_m2": 0.38, "ionisation_energy_eV": 4.92, "electron_affinity_eV": 2.28, "ionisation_energy_hse06_eV": 5.44, "electron_affinity_hse06_eV": 1.99, "gap_at_face_eV": 2.64, "tensile_surface_stress_averaged_over_directions_N_per_m": -0.2, "outer_atoms_move_out_from_slab_middle_A": {"H": -2.11}}, "ground_state": {"method": "r²SCAN+rVV10", "program": "dft", "energy_above_hull_meV_per_atom": 159, "magnetic_order": "none"}, "notes_on_the_results": {"notes": ["Relaxing moves H atoms by up to 2.4 Å, so the values are of a face that has rearranged, and may no longer end as it was cut.", "The cut breaks 11.7 K–N (2.90 to 3.16 Å), 5.9 K–C (3.10 to 3.23 Å) and 5.9 K–O (2.77 to 3.05 Å) bonds per nm², besides 2.9 K–O (3.15 Å) contacts and 5.9 H···N (1.85 to 1.97 Å) hydrogen bonds, for the two new faces together.", "Another cut of this face gives 0.34 J/m²."]}, "run_times": {"this_property": ["The learned potential PET-OMat, first guess at the structure, which DFT may not use (36 atoms): 19 s on 4 vCPUs (AMD EPYC).", "The learned potential PET-OMat, screening and relaxations of candidate slabs, 4 runs: from 2.8 min (at most 128 atoms, 1 face) to 14 min (at most 128 atoms, 14 faces) on 16 vCPUs (Intel Xeon), summing to 29 min.", "r²SCAN+rVV10 relaxation in a fixed cell, 10 runs (cell with vacuum): from 25 s (72 atoms, 6 k-points, 6 steps) to 96 s (72 atoms, 4 k-points, 8 steps) on 16 vCPUs, summing to 9.6 min.", "r²SCAN+rVV10 single point, 18 runs: from 7 s (36 atoms, 3×3×3 k-mesh) to 86 s (108 atoms, 9 k-points, cell with vacuum) on 16 vCPUs, summing to 12 min.", "r²SCAN+rVV10 single point with band energies, 7 runs: from 7 s (36 atoms, 3×3×3 k-mesh, bands at 1 k-point) to 3.4 min (108 atoms, 9 k-points, bands at 20 k-points, cell with vacuum) on 16 vCPUs, summing to 11 min.", "HSE06 single point with band energies (36 atoms, 3×3×3 k-mesh, bands at 3 k-points): 40 s on 32 vCPUs (Intel Xeon).", "HSE06 single point, 5 runs (72 atoms, 4 k-points, cell with vacuum): 89 s to 2.9 min each on 16 vCPUs (Intel Xeon), summing to 9.9 min.", "Together these used 19 vCPU-hours.", "These runs were for 5 cuts of its faces together."]}}